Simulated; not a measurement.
{"formula": "Ca2Cu(PO4)2", "space_group": "C2/m", "property": "relaxed structure and formation energy", "method": {"name": "r²SCAN+U (U = 3 eV on Cu)", "program": "dft", "known_error": "On oxides, oxysalts and halides of mono- and divalent Cu in our tests, each left out of the fit of its elements' energies, it missed measured formation enthalpies by 0.02 eV per atom on average. Its competing phases and elements may have used one too. Put on one zero, their energies agreed within 0.13 meV per atom in nine of ten, but about one magnetic run in fifty ended in another state."}, "notes": ["A learned potential took the relaxation's first steps, and DFT finished it. No distortion of lower symmetry was looked for, except any that an order of spins or orbitals brings, so the crystal may be unstable against one.", "The hull is built from a list of measured and predicted phases of these elements, in the same method. Most of those were relaxed by a learned potential and then loosely by DFT, which in a few left the potential's cell as it was.", "The energies of the metals with a U, and of O₂, F₂ and Cl₂, each have a shift that is fitted to measured formation enthalpies.", "A label such as O1 counts that element's sites, in the structure's order.", "The formation energy is relative to fcc Ca, Cu's fitted energy, black P (measured enthalpies usually start from red P or else from white P, which lies higher) and O₂'s fitted energy.", "Our list of phases has no other structure of this formula, so none was compared.", "Its gap is called direct or indirect in the zone of the magnetic cell, which is twice as large as the crystal's primitive cell and folds its bands.", "In our tests on ten oxides and oxychlorides of divalent Cu, the gap in r²SCAN with a U missed measured ones by 0.4 eV on average, and was from 1.0 too narrow to 0.4 too wide.", "r²SCAN+U can choose the wrong magnetic order, or give one to a crystal that really has none."], "caution": "Some of these results are doubtful; see the notes after them.", "structure": {"cell": {"a": 11.065, "b": 5.04, "c": 6.31, "beta": 108.67}, "sites": [["Ca", "4i", 0.3336, 0, 0.2768], ["Cu", "2a", 0, 0, 0], ["P", "4i", 0.3476, 0, 0.7801], ["O", "4i", 0.2118, 0, 0.6175], ["O", "4i", 0.4468, 0, 0.6608], ["O", "8j", 0.1374, 0.2543, 0.0628]], "relaxed_in": "r²SCAN+U (U = 3 eV on Cu)", "before_relaxation": {"source": "a calculated one, made by putting other elements into a structure from the Materials Project or the Crystallography Open Database and relaxing it with the learned potential PET-OMat", "space_group": "C2/m", "cell": {"a": 11.179, "b": 5.081, "c": 6.423, "beta": 108.73}, "sites": [["Ca", "4i", 0.3351, 0, 0.2758], ["Cu", "2a", 0, 0, 0], ["P", "4i", 0.347, 0, 0.7789], ["O", "4i", 0.2106, 0, 0.6213], ["O", "4i", 0.4451, 0, 0.6586], ["O", "8j", 0.1374, 0.2542, 0.0643]]}}, "values": {"formation_energy_eV_per_atom": -2.747, "energy_above_hull_meV_per_atom": 10, "band_gap_eV": 2.49, "gap_is_direct": false, "least_direct_gap_eV": 2.57, "density_g_per_cm3": 3.32, "volume_Å3_per_atom": 12.82, "magnetic_order": "antiferromagnetic", "kind_of_order_is_decided_in_this_method": true, "net_moment_μB_per_formula_unit": 0.0, "dimensions_of_bonding": 3, "is_polar": false, "nearest_neighbours_Å": {"P–O": 1.52, "Cu–O": 1.93, "Ca–O": 2.33}, "neighbours": {"Ca": "9 O at 2.33 to 2.88 Å", "Cu": "4 O at 1.93 Å [CuO₄ square, angles 83 to 97°]", "P": "4 O (2 at 1.52 and 2 at 1.56 Å)", "O1": "1 P at 1.52 Å and 3 Ca (2 at 2.69 and 1 at 2.88 Å)", "O2": "1 P at 1.52 Å and 2 Ca at 2.33 and 2.34 Å", "O3": "1 P at 1.56 Å, 1 Cu at 1.93 Å (P–O–Cu 125°) and 2 Ca at 2.51 and 2.58 Å"}, "shortest_distances_of_other_pairs_Å": {"Ca–P": 3.13, "Ca–Cu": 3.54, "Ca–Ca": 3.85}, "lowest_mixture_of_other_formulas": [{"formula": "Ca3Cu3(PO4)4", "space_group": "P2_1/c", "share_of_atoms": 0.667, "formation_energy_eV_per_atom": -2.52, "structure_is_from": "the Materials Project"}, {"formula": "Ca3(PO4)2", "space_group": "R3", "share_of_atoms": 0.333, "formation_energy_eV_per_atom": -3.229, "structure_is_from": "the Materials Project"}], "energy_above_that_mixture_meV_per_atom": 10}, "notes_on_the_results": {"notes": ["Occupations of the d shells' natural orbitals, out of 1 for each spin, with U = 3 eV on Cu: Cu, majority 1.00 × 3, 0.99, 0.98 and minority 1.00 × 3, 0.98, 0.33.", "The electrons with a U may settle in several states, and this is the lowest that a search found in this cell."]}, "run_times": {"relaxation_and_ground_state": ["The learned potential PET-MAD, first guess at the structure, which DFT may not use (13 atoms): 30 s on 4 vCPUs (AMD EPYC).", "r²SCAN+U single point, 10 runs: from 7 s (13 atoms, 60 k-points, spin-polarised) to 65 s (13 atoms, 288 k-points, spin-polarised) on 4 vCPUs, summing to 2.9 min.", "r²SCAN+U single point, 8 runs (spin-polarised): from 5 s (13 atoms, 60 k-points) to 26 s (26 atoms, 144 k-points) on 16 vCPUs, summing to 87 s.", "r²SCAN+U search for the lowest filling of the orbitals, 2 runs (spin-polarised, light settings): 10 s (13 atoms, 16 k-points) and 61 s (26 atoms, 12 k-points) on 4 vCPUs.", "r²SCAN+U relaxation (13 atoms, 60 k-points, spin-polarised, 6 steps): 25 s on 4 vCPUs (Intel Xeon 6975P-C).", "r²SCAN+U single point with band energies (26 atoms, 144 k-points, bands at 130 k-points, spin-polarised): 51 s on 16 vCPUs (AMD EPYC).", "r²SCAN+U single point with band energies (26 atoms, 144 k-points, bands at 47 k-points, spin-polarised): 4 s on one H100 GPU.", "Together these used 57 vCPU-minutes and 4 s of an H100."]}}